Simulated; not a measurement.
{"formula": "CsV2SbO8", "space_group": "P2_1/c", "property": "band gap under pressure", "method": {"name": "r²SCAN, from cells of slightly less and more volume with the shape and atoms relaxed, at 0 K", "program": "dft", "known_error": "In our tests of r²SCAN on nine mostly stiff crystals without moments, the gap's dE/d ln V was on average 1.0 eV from the measured one and its dE/dP 7 meV per GPa, though a soft crystal's error per GPa can be many times that."}, "notes": ["The slopes leave out spin–orbit coupling, which can change them.", "The remaining notes are on the crystal's structure and ground state.", "A real form can lie above another if it is made at high pressure or temperature. DFT can also misrank two forms, as r²SCAN puts rutile above anatase, and hcp Co above bcc.", "In a chromate or an alkali metal's vanadate, the gap in r²SCAN can be too wide, as four were by 15 to 23% in our tests."], "caution": "Some of these results are doubtful; see the notes after them.", "values": {"gap_slope_with_pressure_meV_per_GPa": 15.3, "gap_slope_with_log_volume_eV": -0.33, "least_direct_gap_slope_with_log_volume_eV": -1.04, "hydrostatic_bulk_modulus_GPa": 21.4}, "structure": {"cell": {"a": 5.616, "b": 16.49, "c": 10.183, "beta": 123.15}, "sites": [["Cs", "4e", 0.2302, 0.22, 0.4922], ["V", "4e", 0.2999, 0.6089, 0.5441], ["V", "4e", 0.4073, 0.5783, 0.1364], ["Sb", "4e", 0.0164, 0.0465, 0.7578], ["O", "4e", 0.1524, 0.6809, 0.419], ["O", "4e", 0.1848, 0.6144, 0.6742], ["O", "4e", 0.1791, 0.6085, 0.939], ["O", "4e", 0.2118, 0.5144, 0.4568], ["O", "4e", 0.2329, 0.5108, 0.1848], ["O", "4e", 0.2791, 0.0377, 0.3359], ["O", "4e", 0.3284, 0.1263, 0.8531], ["O", "4e", 0.4763, 0.6608, 0.2344]], "relaxed_in": "r²SCAN", "starting_structure": "a calculated one from the Materials Project"}, "ground_state": {"method": "r²SCAN", "program": "dft", "energy_above_hull_meV_per_atom": 8, "band_gap_eV": 3.28, "band_gap_with_spin_orbit_eV": 3.28, "magnetic_order": "none"}, "notes_on_the_results": {"notes": ["With 2% less and more volume (steps of 0.02 in ln V), and the shape and atoms relaxed, the pressure changes by +0.46 and −0.39 GPa, which is a bulk modulus of 21.4 GPa. Each 1% of volume changes a by −0.01%, b by 0.56% and c by 0.35%, and the angles too.", "The r²SCAN gap changes by +7 meV when squeezed and by −6 meV when stretched, so dE/d ln V is −0.33 eV and dE/dP is 15.3 meV per GPa.", "The least direct gap changes by +21 meV when squeezed and by −21 meV when stretched, so its dE/d ln V is −1.04 eV and its dE/dP is 48.7 meV per GPa.", "A slope of under 1 eV in the volume is within the method's error, so even its sign is unsure.", "The remaining notes are on the crystal's structure and ground state.", "The crystal lies 8 meV per atom above another structure of this formula, one built by analogy with a form of KV₂SbO₈, in space group C2/m."]}, "run_times": {"this_property": ["r²SCAN relaxation in a fixed cell, 7 runs (48 atoms, 56 k-points): from 26 s (2 steps) to 3.0 min (6 steps) on 16 vCPUs, summing to 12 min.", "r²SCAN single point with band energies, 3 runs (48 atoms, 12 k-points, bands at 29 k-points): 28 to 34 s each on 16 vCPUs (Intel Xeon), summing to 96 s.", "Together these used 3.7 vCPU-hours."]}}